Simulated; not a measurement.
{"formula": "HfCuAu2", "space_group": "Pmmn", "property": "Bader charges", "method": {"name": "r²SCAN, with Bader's analysis of the density", "program": "our DFT code", "known_error": "In our tests on over 100 crystals, our DFT code's and VASP's mean charges of an element differed by 0.01 e in the median, and by about 0.3 e at most, in perchlorates, where our DFT code's match a calculation with all the electrons."}, "notes": ["A Bader charge is not an oxidation state: in a salt it's usually smaller, and in an alloy it also counts how the atoms share the space.", "Our own script averages the atoms' charges, and gives any maximum of the density on a bond between two like atoms of a non-metal or metalloid to those atoms.", "Electrons between the atoms, as in an electride, count as an atom's unless the density has a maximum there.", "The values leave out spin–orbit coupling."], "values": {"mean_charges_e": {"Hf": 1.89, "Cu": 0.0, "Au": -0.94}, "mean_basin_volumes_Å3": {"Hf": 12.7, "Cu": 13.0, "Au": 20.7}}, "structure": {"origin_choice": 2, "cell": {"a": 4.698, "b": 6.001, "c": 4.753}, "sites": [["Hf", "2a", 0.25, 0.25, 0.1632], ["Cu", "2b", 0.25, 0.75, 0.1772], ["Au", "4e", 0.25, 0.5065, 0.6777]], "relaxed_in": "r²SCAN", "starting_structure": "a calculated one from the Open Quantum Materials Database"}, "ground_state": {"method": "r²SCAN", "program": "our DFT code", "energy_above_hull_meV_per_atom": 42, "magnetic_order": "none"}, "run_times": {"this_property": ["Our DFT code, r²SCAN single point with Bader charges (8 atoms, 640 k-points): 48 s on 4 vCPUs (AMD EPYC)."]}}